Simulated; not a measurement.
{"formula": "Ti5Mn4Sn", "space_group": "P4/mmm", "property": "relaxed structure and formation energy", "method": {"name": "r²SCAN", "program": "dft", "known_error": "On magnetic metals in our tests, it missed measured formation enthalpies by 0.08 eV per atom and volumes by 2% on average. Its competing phases and elements may have used any of our builds. Put on one zero, their energies agreed within 0.13 meV per atom in nine of ten, but about one magnetic run in fifty ended in another state."}, "notes": ["A learned potential took the relaxation's first steps, and DFT finished it. No distortion of lower symmetry was looked for, except any that an order of spins or orbitals brings, so the crystal may be unstable against one.", "In our tests the cohesive energies of 22 transition metals missed by 0.4 eV per atom on average, and a compound carries its elements' errors in proportion.", "The states at the Fermi level are averaged over about 0.1 eV.", "A label such as Ti1 counts that element's sites, in the structure's order.", "Our list of phases has no other structure of this formula, so none was compared.", "r²SCAN puts grey tin, the reference for Sn, about 0.1 eV per atom too far below white tin, the metal (against the real difference in Mehl et al., arXiv:2010.07168). So a metal's formation energy can be about 0.1 eV too high for each Sn atom, as our fit to measured intermetallics also finds, with a wide scatter. That changes its energy above the hull only where elemental Sn is a competing phase.", "r²SCAN can give a metal moments that are too large, or that the real one lacks, and can choose the wrong order.", "r²SCAN's large moments on Mn made several metals' volumes over 5% too large in our tests."], "caution": "Some of these results are doubtful; see the notes after them.", "values": {"formation_energy_eV_per_atom": -0.133, "energy_above_hull_meV_per_atom": 84, "cohesive_energy_eV_per_atom": 4.09, "band_gap_eV": 0.0, "states_at_fermi_level_per_eV_per_atom": 0.93, "unenhanced_sommerfeld_coefficient_mJ_per_K2_per_mol_of_atoms": 2.2, "density_g_per_cm3": 6.1, "volume_Å3_per_atom": 15.72, "magnetic_order": "antiferromagnetic", "kind_of_order_is_decided_in_this_method": false, "net_moment_μB_per_formula_unit": 0.0, "formation_energy_with_spin_orbit_eV_per_atom": -0.134, "band_gap_with_spin_orbit_eV": 0.0, "states_at_fermi_level_with_spin_orbit_per_eV_per_atom": 0.93, "dimensions_of_bonding": 3, "is_polar": false, "nearest_neighbours_Å": {"Ti–Mn": 2.63, "Ti–Sn": 2.91}, "neighbours": {"Ti1": "8 Mn at 2.71 Å and 6 Ti (2 at 3.05 and 4 at 3.19 Å)", "Ti2": "8 Mn (4 at 2.71 and 4 at 2.73 Å) and 6 Ti (1 at 2.84, 1 at 3.05 and 4 at 3.19 Å)", "Ti3": "4 Mn at 2.63 Å, 5 Ti (1 at 2.84 and 4 at 3.19 Å) and 4 Sn at 2.91 Å", "Mn1": "8 Ti (4 at 2.71 and 4 at 2.73 Å) and 6 Mn (1 at 3.01, 1 at 3.04 and 4 at 3.19 Å)", "Mn2": "8 Ti (4 at 2.63 and 4 at 2.71 Å), 5 Mn (1 at 3.04 and 4 at 3.19 Å) and 1 Sn at 3.19 Å", "Sn": "8 Ti at 2.91 Å, 2 Mn at 3.19 Å and 4 Sn at 3.19 Å"}, "lowest_mixture_of_other_formulas": [{"formula": "TiMn2", "space_group": "P6_3/mmc", "share_of_atoms": 0.6, "formation_energy_eV_per_atom": -0.134, "structure_is_from": "the Materials Project"}, {"formula": "Ti3Sn", "space_group": "Pm-3n", "share_of_atoms": 0.4, "formation_energy_eV_per_atom": -0.344, "structure_is_by_analogy": true}], "energy_above_that_mixture_meV_per_atom": 84}, "structure": {"cell": {"a": 3.189, "c": 15.46}, "sites": [["Ti", "1a", 0, 0, 0], ["Ti", "2g", 0, 0, 0.1973], ["Ti", "2g", 0, 0, 0.3812], ["Mn", "2h", 0.5, 0.5, 0.0972], ["Mn", "2h", 0.5, 0.5, 0.294], ["Sn", "1d", 0.5, 0.5, 0.5]], "relaxed_in": "r²SCAN", "before_relaxation": {"source": "a calculated one from the Alexandria database", "space_group": "P4/mmm", "cell": {"a": 3.016, "c": 16.006}, "sites": [["Ti", "1a", 0, 0, 0], ["Ti", "2g", 0, 0, 0.185], ["Ti", "2g", 0, 0, 0.3643], ["Mn", "2h", 0.5, 0.5, 0.0924], ["Mn", "2h", 0.5, 0.5, 0.2812], ["Sn", "1d", 0.5, 0.5, 0.5]]}}, "notes_on_the_results": {"notes": ["The values with spin–orbit coupling rest on a further run, with no atom moved and the spins started along c. All the others leave it out. The coupling's change in the states at the Fermi level is only rough, above all near a band's edge, since its tetrahedra aren't corrected for the bands' curvature.", "The hull is built from a list of measured and predicted phases of these elements, in the same method. Most of those were relaxed by a learned potential and then loosely by DFT, which in a few left the potential's cell as it was. Where a further search of such a phase's structure and magnetic order ended lower and lowers the hull, that result counts.", "The formation energy is relative to ω-Ti (lower in r²SCAN than its usual form), antiferromagnetic δ-Mn (lower in r²SCAN than its usual form) and grey Sn.", "The magnetic order is undecided, since the lowest states are too close to rank with confidence."]}, "run_times": {"relaxation_and_ground_state": ["The learned potential PET-OMat, first guess at the structure, which DFT may not use (10 atoms): 10 s on 4 vCPUs (AMD EPYC).", "r²SCAN single point, 3 runs (10 atoms, spin-polarised): from 35 s (64 k-points) to 66 s (288 k-points, light settings) on 4 vCPUs (AMD EPYC), summing to 2.6 min.", "r²SCAN single point, 11 runs (20 atoms, spin-polarised, light settings): from 44 s (196 k-points) to 6.7 min (144 k-points) on 16 vCPUs (AMD EPYC), summing to 20 min.", "r²SCAN relaxation, 6 runs: from 15 s (10 atoms, 288 k-points, 6 steps) to 73 s (20 atoms, 120 k-points, spin-polarised, 7 steps) on 16 vCPUs (AMD EPYC), summing to 4.0 min.", "r²SCAN single point, 22 runs (10 atoms): from 11 s (324 k-points, light settings) to 50 s (324 k-points, spin-polarised, light settings) on 4 vCPUs (AMD EPYC), summing to 11 min.", "r²SCAN single point, 18 runs (spin-polarised): from 10 s to 58 s (both of those: 20 atoms, 144 k-points, light settings) on 16 vCPUs (AMD EPYC), summing to 8.7 min.", "r²SCAN single point with band energies (20 atoms, 288 k-points, bands at 120 k-points, spin-polarised): 52 s on 16 vCPUs (AMD EPYC).", "r²SCAN single point with density of states (20 atoms, 81 k-points, 648-point k-mesh for the density of states, spin-polarised): 25 s on 16 vCPUs (AMD EPYC).", "r²SCAN+SOC single point with density of states (20 atoms, 81 k-points, 648-point k-mesh for the density of states): 2.1 min on 16 vCPUs (AMD EPYC).", "Together these used 11 vCPU-hours."]}}